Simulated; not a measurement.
{"material": "amorphous Ta₅₆Ga₃₀Hf₁₄ oxide", "nominal_atomic_percent": {"Ga": 9.58, "Hf": 4.47, "O": 68.05, "Ta": 17.89}, "how_its_cells_were_made": "The learned potential PET-MAD-S 1.6 cooled 6 melts of about 100 atoms (starting temperature 4100 to 4500 K) at 90 to 98 K/ps, with its pressure corrected to DFT's, to 45% of their starting temperature, and then to 300 K in a few ps. VASP, in r²SCAN+rVV10 without spin, then relaxed each glass's atoms and volume at 0 K. Springs kept the hot anions from pairing. So fast a quench leaves more disorder than a real glass has, and the composition may really crystallise or unmix.", "cell": "Number 2 of 6. One cell's values scatter about the glass's.", "atoms_in_the_cell": {"Ga": 9, "Hf": 5, "O": 66, "Ta": 17}, "structure": {"method": "A learned potential's quench, last relaxed in r²SCAN+rVV10 by our DFT code.", "cubic_cell_side_angstrom": 11.05, "positions_angstrom": {"Ga": [[3.48, 2.66, 7.38], [0.03, 10.08, 8.65], [8.84, 6.05, 10.22], [2.03, 5.02, 5.84], [8.9, 1.13, 1.66], [7.92, 0.12, 9.76], [11.05, 6.85, 4.71], [5.27, 3.68, 5.3], [6.06, 6.67, 10.93]], "Hf": [[1.44, 1.6, 9.73], [3.65, 7.02, 8.52], [10.41, 3.67, 0.61], [9.86, 3.57, 6.3], [1.1, 4.87, 9.06]], "O": [[7.83, 7.14, 6.29], [7.44, 9.79, 10.83], [5.46, 7.14, 1.63], [2.14, 6.43, 9.93], [1.37, 4.17, 0.69], [6.14, 5.05, 6.16], [5.37, 2.84, 7.23], [8.4, 3.22, 1.91], [5.74, 2.08, 1.3], [9.15, 10.36, 8.6], [0.09, 3.07, 9.79], [10.61, 1.81, 1.4], [0.86, 3.5, 5.91], [1.54, 0.21, 8.23], [9.69, 10.46, 1.26], [1.43, 9.32, 0.55], [8.33, 4.57, 7.33], [9.15, 7.22, 8.81], [5.51, 10.81, 3.37], [7.84, 7.08, 0.38], [2.98, 8.91, 8.03], [1.56, 5.95, 4.32], [5.68, 1.78, 5.1], [7.69, 0.77, 2.95], [10.87, 8.44, 3.92], [2.79, 1.4, 6.16], [9.46, 1.73, 6.98], [2.4, 3.19, 8.72], [10.76, 5.77, 10.42], [6.1, 4.79, 0.79], [1.44, 3.48, 3.34], [2.04, 1.06, 0.47], [10.69, 4.96, 7.68], [4.87, 6.26, 4.28], [4.68, 10.38, 6.25], [7.12, 0.62, 8.13], [8.79, 3.13, 4.65], [3.59, 5.05, 2.19], [4.67, 5.17, 8.43], [9.8, 5.42, 4.94], [4.83, 7.5, 9.95], [7.96, 8.94, 2.71], [0.84, 10.66, 2.92], [3.41, 3.77, 5.64], [7.15, 10.88, 5.86], [11.04, 0.22, 10.19], [0.37, 1.14, 4.77], [10.15, 7.98, 0.58], [3.4, 1.65, 3.43], [7.01, 5.81, 9.37], [7.37, 5.61, 3.26], [1.86, 9.9, 5.56], [4.15, 0.83, 8.14], [1.38, 6.82, 1.6], [9.21, 10.47, 4.81], [6.46, 3.14, 9.55], [8.12, 1.48, 10.99], [0.49, 8.47, 9.28], [2.19, 5.76, 7.47], [10.63, 10.19, 6.71], [5.57, 3.61, 3.46], [10.77, 7.38, 6.45], [10.4, 4.93, 2.31], [4.92, 7.48, 6.94], [8.66, 4.25, 10.74], [6.33, 8.64, 4.66]], "Ta": [[8.84, 4.49, 3.37], [8.53, 8.84, 0.95], [9.35, 6.44, 7.2], [2.93, 10.44, 7.05], [0.18, 10.13, 4.65], [1.74, 5.1, 2.28], [7.0, 3.19, 0.28], [0.65, 10.94, 1.05], [5.23, 1.62, 3.1], [0.83, 7.59, 10.91], [8.89, 0.01, 6.78], [1.85, 2.2, 4.63], [5.39, 5.6, 2.6], [5.66, 0.82, 6.87], [6.36, 4.53, 8.16], [6.04, 7.05, 5.61], [7.23, 10.2, 3.96]]}}, "density": {"method": "The volume that VASP's r²SCAN+rVV10 gave after the learned potential's quench.", "known_error": "It was 4% from the measured density (root mean square) in 45 oxide glasses and dense films.", "g_per_cm3": 6.96}, "thermal_conductivity": {"method": "Calculated by the harmonic theory of Allen and Feldman, in r²SCAN+rVV10 without spin, by our plane-wave PAW DFT code. That relaxed the cell's atoms again at its volume, to 0.003 eV/Å, and found its force constants by perturbation theory, at 500 eV and Γ. They were interpolated to 4×4×4 wavevectors, with the long-ranged forces of the Born charges. A mode's diffusivity sums its couplings to the others by the heat flux, and we gave that sum's delta function a Gaussian's standard deviation of 1.1 meV, which is four spacings of the lower half of the modes. The modes have Bose–Einstein statistics, and the structure is frozen at every temperature. Anharmonicity, the long free paths of sound waves, any electrons' heat and a film's interfaces are left out.", "known_error": "It usually reads low, and it failed its check on films. For about 55 bulk oxide glasses at room temperature, it gave a median 0.8 of the measured value, and 0.65 to 1.1 for eight in ten. About a quarter of those were measured as diffusivities, which we multiplied by our own heat capacities. For 19 oxide and nitride films the median was 0.8 too, but that range was 0.5 to 1.6, and it predicted the changes between one laboratory's films no better than assuming none. In–Zn and In–Ga–Zn oxides read 0.45 to 0.75, and no oxide of Hf or Zr could be checked. Other temperatures are nearly unchecked, and the cold values can be much lower still, as Si₃N₄'s was at 100 K.", "at_300_k_w_per_m_k": 0.647, "along_x_y_and_z_at_300_k_w_per_m_k": [0.658, 0.612, 0.672], "by_temperature_w_per_m_k": {"100 K": 0.339, "150 K": 0.455, "200 K": 0.539, "250 K": 0.601, "300 K": 0.647, "400 K": 0.708, "500 K": 0.744, "600 K": 0.766}}, "dielectric_response": {"method": "Perturbation theory in r²SCAN+rVV10 by our DFT code, on a shifted 2×2×2 mesh, with the ions' part from the harmonic modes at Γ. One soft mode can dominate that part in a cell.", "known_error": "These weren't themselves checked against measurements. In 356 oxide cells both constants were a median 2% above those of a method in VASP, whose static constant erred by about 25% against measured oxides. That one was 1.6 to 1.8 times too high for five of nine films with much La or Zr, and only 0.4 to 0.6 of the four highest measured constants, those of Nb₂O₅, SrTa₂O₆, LaLuO₃ and a bismuth borate.", "electronic_dielectric_constant": 3.9, "static_dielectric_constant": 15.4, "mean_born_charges_e": {"Ga": 3.09, "Hf": 4.99, "O": -2.34, "Ta": 5.98}}, "run_times": ["r²SCAN+rVV10 relaxation, perturbation theory with a field and Allen–Feldman sums in our DFT code (97 atoms): 714 s on 16 vCPUs (AMD EPYC)."]}